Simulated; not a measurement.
{"formula": "MgCd3", "space_group": "P6_3/mmc", "property": "orbital make-up of the electronic states", "method": {"name": "r²SCAN, with Löwdin's projections of the states", "program": "our DFT code", "known_error": "In our tests on 61 crystals, our DFT code and VASP agreed within 0.05 eV on a centre and 1 point on a share nine times in ten, but another choice of orbitals often changes a share by 10 to 60% of itself, and typically moves a centre by 0.1 eV, or by 0.3 for an early metal's d and 0.7 for a metal's p."}, "notes": ["Our DFT code projects the states on free atoms' orbitals, made orthogonal by Löwdin's method, and our own script averages over energy, so counts and shares are approximate.", "A shell's centre is the mean energy of the middle 80% of its filled states, over all its element's atoms, and its marks are the means around their 10% and 90% points. Its count includes its share of the bonds, so a formally empty shell has one too.", "In our tests against measurement (in arXiv:1505.05245 and arXiv:2007.11150), r²SCAN put the d states of Zn and Cd 1.6 to 3.2 eV too high.", "Energies are from the Fermi level, and states are counted down to −17 eV. A shell may have gaps between its marks, so its centre is a mean and needn't be a level. Weight in a distant band can pull a mark far out, and the centre too.", "Densities of states are of both spins, and are converged to about 5%, except beside narrow peaks and in dips. Those at the Fermi level are averaged over about 0.1 eV, so beside a steep edge they take in its tail."], "caution": "Some of these results are doubtful; see the notes after them.", "structure": {"cell": {"a": 6.308, "c": 4.879}, "sites": [["Mg", "2c", "1/3", "2/3", 0.25], ["Cd", "6h", 0.833, 0.666, 0.25]], "relaxed_in": "r²SCAN", "starting_structure": "a measured one from the Crystallography Open Database"}, "values": {"filled_shells": {"Cd 4d": {"electrons_per_atom": 10.0, "centre_eV": -9.56, "lower_mark_eV": -10.1, "upper_mark_eV": -9.0}}, "states_at_the_fermi_level_per_eV_per_atom": 0.28, "mean_states_per_eV_per_atom_in_ranges_from_the_fermi_level": {"−1.5 to 0 eV": 0.28, "−0.3 to 0 eV": 0.27, "0 to 0.3 eV": 0.27, "0 to 1.5 eV": 0.34}, "shares_at_the_fermi_level_percent": {"Cd 4d": 2, "the rest": 98}, "states_at_the_fermi_level_per_eV_per_atom_of_its_element": {"Cd 4d": 0.006}}, "ground_state": {"method": "r²SCAN", "program": "our DFT code", "energy_above_hull_meV_per_atom": 0, "magnetic_order": "none"}, "notes_on_the_results": {"notes": ["Within 1.5 eV of the Fermi level the density of states, per eV and atom and averaged over about 0.1 eV, is highest (0.42) at the upper end of that range. Within 1.5 eV of the Fermi level it is lowest (0.26) at −0.90 eV.", "The rest of the states lies in shells that aren't named, such as most elements' outer s, or in no orbital, as between the atoms. At the Fermi level it is so large that the named shells are a poor description. Most metals' empty p shells aren't projected on, so their neighbours' counts and shares take in part of that weight."]}, "run_times": {"this_property": ["Our DFT code, r²SCAN single point with density of states (8 atoms, 7×7×7 k-mesh, 2,016-point k-mesh for the density of states): 28 s on 4 vCPUs (AMD EPYC)."]}}